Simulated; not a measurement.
{"formula": "Na4CrO4", "space_group": "P-1", "property": "effective masses", "method": {"name": "r²SCAN+U without spin–orbit coupling or phonons, as the bare bands' conductivity masses, averaged over each edge's carriers at 300 K", "program": "The DFT code and BoltzTraP2 26.3.1"}, "notes": ["A carrier's mass is the harmonic mean over directions.", "The distance to the next band is the least at one k-point, among the states within 0.1 eV of the edge.", "A density-of-states mass is that of one band with both spins which would hold as many carriers.", "The moments are held in their order, which a real crystal may have lost at 300 K. Another order, even of nearly the same energy, can halve or double a heavy mass.", "These masses can depend strongly on the U, and with the same U two codes differed by a quarter in one of our tests. Real carriers in such a crystal may hop as small polarons, which are left out.", "Coordinates of k are in the reciprocal axes of the conventional cell.", "The remaining notes are on the crystal's structure and ground state.", "In our tests on oxides, the gap in r²SCAN with a U missed measured ones by 0.5 eV on average, and was about as often too wide as too narrow.", "r²SCAN+U can choose the wrong magnetic order, or give one to a crystal that really has none."], "caution": "Some of these results are doubtful; see the notes after them.", "values": {"electron_mass_mₑ": 1.5, "electron_masses_by_direction_mₑ": {"at 23° from [11−1]": 1.0, "at 12° from [1−10]": 1.2, "at 18° from c": 4.8}, "electron_density_of_states_mass_mₑ": 1.3, "effective_density_of_conduction_states_at_300_K_per_cm3": 3.8e+19, "conduction_bottom_at": "Γ", "distance_to_the_next_conduction_band_of_its_spin_eV": 0.38, "distance_to_the_conduction_bottom_of_the_other_spin_eV": 0.11, "hole_mass_mₑ": 7.5, "hole_masses_by_direction_mₑ": {"at 12° from b": 4.5, "at 16° from the normal to the bc plane": 8.9, "at 6° from the normal to the ab plane": 16}, "hole_density_of_states_mass_mₑ": 7.4, "effective_density_of_valence_states_at_300_K_per_cm3": 5.1e+20, "valence_top_at": "zone-boundary point k = (0.5, 0.5, 0)", "distance_to_the_next_valence_band_of_its_spin_eV": 0.01, "distance_to_the_valence_top_of_the_other_spin_eV": 2.14}, "structure": {"cell": {"a": 5.67, "b": 5.671, "c": 8.577, "alpha": 81.13, "beta": 71.39, "gamma": 68.27}, "sites": [["Na", "2i", 0.0203, 0.266, 0.4335], ["Na", "2i", 0.1044, 0.7333, 0.1814], ["Na", "2i", 0.2588, 0.2459, 0.0134], ["Na", "2i", 0.4483, 0.2411, 0.6025], ["Cr", "2i", 0.344, 0.7202, 0.7565], ["O", "2i", 0.1379, 0.5292, 0.8034], ["O", "2i", 0.2047, 0.9727, 0.6229], ["O", "2i", 0.3372, 0.4725, 0.3614], ["O", "2i", 0.3497, 0.8475, 0.9293]], "relaxed_in": "r²SCAN+U (U = 1 eV on Cr)", "starting_structure": "a calculated one from the Materials Project"}, "ground_state": {"method": "r²SCAN+U", "program": "dft", "energy_above_hull_meV_per_atom": 0, "magnetic_order": "ferromagnetic", "kind_of_order_is_decided_in_this_method": false}, "notes_on_the_results": {"notes": ["The gap of these bands, 1.80 eV, is well under HSE06's, 3.18, but HSE06 can overstate the gaps of such compounds, so either may be the nearer.", "The remaining notes are on the crystal's structure and ground state.", "The magnetic order is undecided, since the lowest states are too close to rank with confidence.", "The gap depends on the order: in r²SCAN+U and on the same k-points, another state, with opposed spins and no net moment, has a gap that is 0.12 eV wider."], "on_the_method": {"known_error": "We have no test on magnets or on bands as narrow as its holes', whose masses depend strongly on the functional and the U, and whose real carriers often hop as small polarons."}}, "run_times": {"this_property": ["r²SCAN+U single point with band energies, 6 runs (18 atoms, 168 k-points, spin-polarised): from 21 s (bands at 2 k-points) to 49 s (bands at 320 k-points) on 16 vCPUs (AMD EPYC), summing to 3.7 min.", "BoltzTraP2, band interpolation and Boltzmann transport (18 atoms, 7 bands, 598 irreducible k-points): 14 s on 4 vCPUs (AMD EPYC).", "Together these used 61 vCPU-minutes."]}}